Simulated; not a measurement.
{"formula": "C12H12Br2HgN2", "space_group": "P-1", "property": "relaxed structure and formation energy", "method": {"name": "r²SCAN+rVV10", "program": "dft", "known_error": "On molecular and organic crystals with hydrogen in our tests, none with a Hubbard U, it put 14 formation energies 0.1 eV per atom below their measured enthalpies, and made volumes 5% too small, on average. Its competing phases and elements may have used any of our builds. Put on one zero, their energies agreed within 0.13 meV per atom in nine of ten, but about one magnetic run in fifty ended in another state."}, "notes": ["DFT took every step of the relaxation. No distortion of lower symmetry was looked for, except any that an order of spins or orbitals brings, so the crystal may be unstable against one.", "The values with spin–orbit coupling rest on a further run, with no atom moved. All the others leave it out.", "The hull is built from a list of measured and predicted phases of these elements, in the same method. Most of those were relaxed by a learned potential and then loosely by DFT, which in a few left the potential's cell as it was.", "The formation energy leaves out zero-point energy, which matters with so much hydrogen.", "The cohesive energy is relative to free atoms, and not to free molecules.", "An organic compound can lie far above the hull and still keep, since its bonds change only over high barriers.", "The groups are judged by their atoms' distances, and leave out bonds to metals.", "A label such as N1 counts that element's sites, in the structure's order.", "Our list of phases has no other structure of this formula, so none was compared.", "In a crystal of molecules, the gap in r²SCAN+rVV10 was typically 35 to 45% narrower than by G₀W₀ in our tests."], "structure": {"cell": {"a": 7.18, "b": 9.089, "c": 11.285, "alpha": 102.65, "beta": 104.08, "gamma": 105.33}, "sites": [["N", "2i", 0.1311, 0.339, 0.2861], ["N", "2i", 0.176, 0.3704, 0.536], ["H", "2i", 0.021, 0.1947, 0.0991], ["H", "2i", 0.1361, 0.4163, 0.0102], ["H", "2i", 0.1257, 0.2671, 0.6759], ["H", "2i", 0.3329, 0.843, 0.2064], ["H", "2i", 0.2657, 0.7116, 0.0495], ["H", "2i", 0.3029, 0.5203, 0.8544], ["H", "2i", 0.3721, 0.7366, 0.3933], ["H", "2i", 0.3802, 0.1121, 0.185], ["H", "2i", 0.3837, 0.888, 0.8343], ["H", "2i", 0.43, 0.755, 0.5783], ["H", "2i", 0.5348, 0.8023, 0.9271], ["H", "2i", 0.5089, 0.7584, 0.1624], ["Hg", "2i", 0.0307, 0.122, 0.3728], ["C", "2i", 0.0993, 0.317, 0.1613], ["C", "2i", 0.1647, 0.4416, 0.1127], ["C", "2i", 0.1933, 0.3782, 0.6577], ["C", "2i", 0.2284, 0.4865, 0.369], ["C", "2i", 0.257, 0.5029, 0.5066], ["C", "2i", 0.2669, 0.5963, 0.1964], ["C", "2i", 0.2966, 0.6173, 0.3267], ["C", "2i", 0.2925, 0.5202, 0.7569], ["C", "2i", 0.3465, 0.7346, 0.1506], ["C", "2i", 0.3621, 0.6487, 0.6022], ["C", "2i", 0.3799, 0.6602, 0.73], ["C", "2i", 0.486, 0.8174, 0.8325], ["Br", "2i", 0.0816, 0.0945, 0.8481], ["Br", "2i", 0.2709, 0.9944, 0.5302]], "relaxed_in": "r²SCAN+rVV10", "before_relaxation": {"source": "a measured one from the Crystallography Open Database", "space_group": "P-1", "cell": {"a": 7.319, "b": 9.265, "c": 11.345, "alpha": 103.5, "beta": 102.02, "gamma": 107.87}, "sites": [["N", "2i", 0.1268, 0.3331, 0.2868], ["N", "2i", 0.1826, 0.3668, 0.5356], ["H", "2i", 0.0267, 0.2096, 0.1049], ["H", "2i", 0.1341, 0.4144, 0.0265], ["H", "2i", 0.1516, 0.286, 0.6792], ["H", "2i", 0.2755, 0.8082, 0.1779], ["H", "2i", 0.3009, 0.6972, 0.0601], ["H", "2i", 0.3158, 0.5256, 0.84], ["H", "2i", 0.3591, 0.7142, 0.3846], ["H", "2i", 0.3848, 0.1318, 0.1681], ["H", "2i", 0.4088, 0.8911, 0.8153], ["H", "2i", 0.4095, 0.739, 0.5774], ["H", "2i", 0.4757, 0.8071, 0.9119], ["H", "2i", 0.4788, 0.7815, 0.1874], ["Hg", "2i", 0.0301, 0.1181, 0.3743], ["C", "2i", 0.0951, 0.3128, 0.1618], ["C", "2i", 0.158, 0.4356, 0.1137], ["C", "2i", 0.2042, 0.3786, 0.6588], ["C", "2i", 0.2238, 0.4826, 0.3679], ["C", "2i", 0.2541, 0.4998, 0.5047], ["C", "2i", 0.257, 0.5912, 0.1949], ["C", "2i", 0.2909, 0.6122, 0.3258], ["C", "2i", 0.3008, 0.5223, 0.7559], ["C", "2i", 0.335, 0.7322, 0.1511], ["C", "2i", 0.3549, 0.6479, 0.5993], ["C", "2i", 0.3745, 0.6602, 0.7269], ["C", "2i", 0.4781, 0.8215, 0.8311], ["Br", "2i", 0.0975, 0.0945, 0.8455], ["Br", "2i", 0.262, 0.994, 0.5177]]}}, "values": {"formation_energy_eV_per_atom": -0.1, "energy_above_hull_meV_per_atom": 192, "cohesive_energy_eV_per_atom": 4.72, "band_gap_eV": 2.61, "gap_is_direct": true, "least_direct_gap_eV": 2.61, "density_g_per_cm3": 2.75, "volume_Å3_per_atom": 11.32, "magnetic_order": "none", "formation_energy_with_spin_orbit_eV_per_atom": -0.1, "band_gap_with_spin_orbit_eV": 2.56, "least_direct_gap_with_spin_orbit_eV": 2.56, "covalent_groups_of_non_metals_per_formula_unit": {"C12H12N2": 1}, "dimensions_of_bonding": 0, "is_polar": false, "nearest_neighbours_Å": {"H–C": 1.08, "N–C": 1.33, "C–C": 1.39, "N–Hg": 2.36, "Hg–Br": 2.6}, "neighbours": {"N1 and N2": "2 C at 1.33 to 1.34 Å (120° apart) and 1 Hg at 2.36 to 2.41 Å", "H1, H2, H3, H4, H5, H6, H7, H8, H9, H10, H11 and H12": "1 C at 1.08 to 1.10 Å", "Hg": "2 N at 2.36 and 2.41 Å and 3 Br (1 at 2.60, 1 at 2.73 and 1 at 2.82 Å)", "C1 and C3": "1 H at 1.09 Å, 1 N at 1.33 Å and 1 C at 1.39 Å (N–C–C 122°)", "C2, C7, C8 and C10": "1 H at 1.08 Å and 2 C at 1.39 to 1.40 Å (C–C–C 119 to 120°)", "C4 and C5": "1 N at 1.34 Å and 2 C at 1.39 to 1.48 Å", "C6 and C11": "3 C at 1.39 to 1.49 Å", "C9 and C12": "3 H at 1.09 to 1.10 Å and 1 C at 1.49 Å", "Br1": "1 Hg at 2.60 Å", "Br2": "2 Hg at 2.73 and 2.82 Å (93° apart)"}, "lowest_mixture_of_other_formulas": [{"formula": "NH4Br", "space_group": "P-43m", "share_of_atoms": 0.414, "formation_energy_eV_per_atom": -0.6, "structure_is_from": "the Materials Project"}, {"formula": "C", "share_of_atoms": 0.379}, {"formula": "CH4", "space_group": "I-43m", "share_of_atoms": 0.172, "formation_energy_eV_per_atom": -0.258, "structure_is_from": "the Materials Project"}, {"formula": "Hg", "share_of_atoms": 0.035}], "energy_above_that_mixture_meV_per_atom": 192}, "measured": ["Measured at 120 K: a = 7.319 Å, b = 9.265 Å, c = 11.345 Å, α = 103.50°, β = 102.02° and γ = 107.87° (Kalateh et al., Acta Crystallographica E, 2008; COD 2219884). The relaxed volume is 3.2% smaller. In the measured cell, the relaxed fractional coordinates put every atom but H within 0.15 Å of its measured place, and every H within 0.46 Å. A measured place of H is often rough, above all where it was found with X-rays, which hardly see H and put it too near the atom that it is bonded to."], "notes_on_the_results": {"notes": ["Through its 2 N and 3 Br, Hg shares an edge with 1 Hg. That count leaves out C.", "The strongest bonds, judged by their lengths, form separate Hg₂C₂₄N₄H₂₄Br₄ groups, and the shortest contact between those is H–H at 2.45 Å. Between atoms other than H it is C–C at 3.45 Å.", "The formation energy is relative to N₂ molecules, H₂ molecules, solid Hg, graphite and solid Br₂.", "No moments survive from a start with parallel spins.", "The band gap is direct, at the zone-boundary point k = (0, 0.5, 0). The valence bands are as high at the zone-boundary point k = (0, 0.5, −0.5), to within 0.01 eV. Here k is in the reciprocal axes of the conventional cell."]}, "run_times": {"relaxation_and_ground_state": ["The learned potential PET-MAD, first guess at the structure, which DFT may not use (58 atoms): 56 s on 4 vCPUs (AMD EPYC).", "r²SCAN+rVV10 single point, 3 runs (58 atoms): from 19 s (12 k-points) to 20 s (18 k-points, spin-polarised) on 16 vCPUs (Intel Xeon), summing to 59 s.", "r²SCAN+rVV10 relaxation, 6 runs (58 atoms): from 17 s (72 k-points, 2 steps) to 1.9 min (18 k-points, 12 steps) on 16 vCPUs, summing to 3.9 min.", "r²SCAN+rVV10 single point with band energies, 2 runs (58 atoms, 18 k-points): 20 s (bands at 14 k-points) and 51 s (bands at 77 k-points) on 16 vCPUs (Intel Xeon).", "r²SCAN+rVV10+SOC single point with band energies (58 atoms, 12 k-points, bands at 13 k-points): 75 s on 16 vCPUs (Intel Xeon).", "Together these used 2.0 vCPU-hours."]}}